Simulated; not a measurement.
{"formula": "Rh6Sn5B2", "space_group": "P-62m", "property": "Seebeck coefficient against doping and temperature", "of": {"carriers": "electrons"}, "method": {"name": "Boltzmann equation at a constant relaxation time, on r²SCAN's bands with spin–orbit coupling", "program": "The DFT code and BoltzTraP2 26.3.1", "known_error": "In our tests on six undoped semimetals at 300 K, it had the wrong sign in four, and missed the measured coefficients by 9 to 177 μV/K. In later tests with the DFT code on ScAs and WSi₂, whose bands overlap by over 1 eV, it had the right signs, and missed their small coefficients by up to 7 μV/K. Our only test on a doped crystal whose bands overlap by over 0.1 eV in r²SCAN was Cu₃SbSe₄, which is really a semiconductor, and there it missed measured coefficients by up to 340 μV/K."}, "notes": ["Each mass is that of one parabolic band with as many electrons and the same conductivity or Seebeck coefficient. Those are of the electrons alone, and count the undoped crystal's own among them.", "The values without an axis are for grains of all orientations side by side.", "While one sign of carrier conducts, the coefficient depends on how the relaxation time changes with energy, and not on its length. The second set of values has scattering in proportion to the density of states, which in doped crystals missed measurements by more, nearly always falling short, and sometimes had the wrong sign. Among undoped semimetals it had the measured sign in CoSi, NbP, NbAs, TaAs and ScAs, but on r²SCAN's bands not in Fe₂VAl.", "Doping only moves the Fermi level in the static crystal's bands, which is crude at 10²¹ per cm³. Phonon drag and polarons are left out, and whether the crystal can be so doped or so heated isn't calculated."], "caution": "Some of these results are doubtful; see the notes after them.", "values": {"net_doping_per_cm3": [1e+18, 1e+19, 1e+20, 1e+21], "seebeck_coefficient_microvolt_per_K": {"300 K": [3, 3, 3, -3], "600 K": [3, 3, 2, -3], "900 K": [1, 1, 0, -4]}, "seebeck_coefficient_with_scattering_by_density_of_states_microvolt_per_K": {"300 K": [-4, -4, -5, -5], "600 K": [-3, -3, -3, -3], "900 K": [1, 1, 1, 2]}, "seebeck_coefficient_by_axis_microvolt_per_K": {"a": {"300 K": [-3, -3, -3, -7], "600 K": [-7, -7, -8, -12], "900 K": [-12, -13, -13, -17]}, "c": {"300 K": [13, 13, 12, 4], "600 K": [19, 19, 19, 12], "900 K": [22, 22, 22, 17]}}, "conductivity_over_relaxation_time_1e18_per_ohm_m_s": {"300 K": [230, 230, 230, 230], "600 K": [230, 230, 230, 230], "900 K": [240, 240, 240, 240]}, "conductivity_over_relaxation_time_by_axis_1e18_per_ohm_m_s": {"a": {"300 K": [210, 210, 210, 220], "600 K": [220, 220, 220, 220], "900 K": [220, 220, 220, 230]}, "c": {"300 K": [260, 260, 250, 240], "600 K": [270, 270, 270, 250], "900 K": [280, 280, 270, 260]}}, "undoped_seebeck_coefficient_microvolt_per_K": {"300 K": 3, "600 K": 3, "900 K": 1}, "undoped_seebeck_coefficient_with_scattering_by_density_of_states_microvolt_per_K": {"300 K": -4, "600 K": -3, "900 K": 1}, "undoped_seebeck_coefficient_by_axis_microvolt_per_K": {"a": {"300 K": -3, "600 K": -7, "900 K": -12}, "c": {"300 K": 13, "600 K": 19, "900 K": 22}}, "undoped_conductivity_over_relaxation_time_1e18_per_ohm_m_s": {"300 K": 230, "600 K": 230, "900 K": 240}, "undoped_conductivity_over_relaxation_time_by_axis_1e18_per_ohm_m_s": {"a": {"300 K": 210, "600 K": 220, "900 K": 220}, "c": {"300 K": 260, "600 K": 270, "900 K": 280}}, "undoped_carriers_of_each_sign_per_cm3": {"300 K": 1.6e+21, "600 K": 1.6e+21, "900 K": 1.8e+21}, "fermi_level_above_the_conduction_band_bottom_eV": {"300 K": [0.37, 0.37, 0.37, 0.43], "600 K": [0.37, 0.37, 0.38, 0.43], "900 K": [0.37, 0.37, 0.38, 0.43]}, "conductivity_mass_in_electron_masses": {"300 K": [0.57, 0.57, 0.56, 0.53], "600 K": [0.55, 0.55, 0.55, 0.54], "900 K": [0.56, 0.56, 0.56, 0.56]}, "seebeck_mass_in_electron_masses": {"300 K": [2.0, 2.0, 2.0, 2.0], "600 K": [1.8, 1.8, 1.8, 1.8], "900 K": [1.7, 1.7, 1.7, 1.7]}, "highest_power_factor_over_relaxation_time_1e10_W_per_m_K2_s": {"300 K": 0.23, "600 K": 0.25, "900 K": 0.48}, "doping_at_that_power_factor_per_cm3": {"300 K": 1e+21, "600 K": 1e+21, "900 K": 1e+21}, "seebeck_coefficient_at_that_power_factor_microvolt_per_K": {"300 K": -3, "600 K": -3, "900 K": -4}, "overlap_of_these_bands_eV": 0.95}, "structure": {"cell": {"a": 6.603, "c": 5.582}, "sites": [["Rh", "6i", 0.2523, 0, 0.2471], ["Sn", "2c", "1/3", "2/3", 0], ["Sn", "3g", 0.5971, 0, 0.5], ["B", "1a", 0, 0, 0], ["B", "1b", 0, 0, 0.5]], "relaxed_in": "r²SCAN", "starting_structure": "a measured one from the Crystallography Open Database"}, "ground_state": {"method": "r²SCAN", "program": "dft", "energy_above_hull_meV_per_atom": 0, "magnetic_order": "none"}, "notes_on_the_results": {"notes": ["The undoped crystal's own electrons and holes change the coefficient by 10 μV/K or more up to 10²¹ per cm³ at 300 K, up to 10²¹ at 600 K and up to 10²¹ at 900 K, and the second set's often at heavier doping and lower temperature too. Those values, of which some even have their sign reversed, hang on the overlap, and on giving electrons and holes the same relaxation time. r²SCAN can close a real gap. HSE06 gives these bands no gap.", "The bands have an overlap of 0.95 eV, against an overlap of 0.91 eV without spin–orbit coupling. A narrow gap or an overlap can change much with the method, and these results with it.", "Within 0.3 eV of their bottom, the conduction bands have minima at A (one valley), at Γ (one valley, 0.10 eV higher) and at A (one valley, 0.10 eV higher). Valleys with a barrier of under 15 meV between them count as one.", "BoltzTraP2 interpolated the bands from 653 k-points that symmetry leaves distinct, and misses further points in and around the overlap by about 9 meV.", "If the real crystal has a gap, even HSE06 may leave it too narrow or closed, since the structure was relaxed without one, which can move the bonds that set it.", "The undoped values hang on the overlap, and the coefficient above all on the assumption that electrons and holes have the same relaxation time. At 300 and 600 K the two sets disagree even in its sign, so the bands alone don't settle it.", "The highest power factor is sought among the dopings of 10¹⁷ to 10²¹ per cm³ that give the coefficient the carriers' own sign, and leave the Fermi level within 0.5 eV of the overlap. At 300, 600 and 900 K it is still rising at one of those limits. At 300, 600 and 900 K its coefficient is under 100 μV/K in size, so the carriers' own conduction of heat would leave a poor thermoelectric."]}, "run_times": {"this_property": ["r²SCAN+SOC single point with band energies, 6 runs (13 atoms, 392 k-points): from 65 s (bands at 28 k-points) to 2.1 min (bands at 126 k-points) on 16 vCPUs (AMD EPYC), summing to 10 min.", "BoltzTraP2, band interpolation and Boltzmann transport (13 atoms, 30 bands, 653 irreducible k-points): 27 s on 4 vCPUs (AMD EPYC).", "BoltzTraP2, band interpolation and search for valleys (13 atoms, 30 bands, 653 irreducible k-points): 19 s on 4 vCPUs (AMD EPYC).", "Together these used 2.8 vCPU-hours."]}}